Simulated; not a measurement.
{"formula": "V2OF4", "space_group": "C2/c", "property": "Bader charges", "method": {"name": "r²SCAN+U (U = 1 eV on V), with Bader's analysis of the density", "program": "our DFT code", "known_error": "In our tests on over 100 crystals, our DFT code's and VASP's mean charges of an element differed by 0.01 e in the median, and by about 0.3 e at most, in perchlorates, where our DFT code's match a calculation with all the electrons."}, "notes": ["A Bader charge is not an oxidation state: in a salt it's usually smaller, and in an alloy it also counts how the atoms share the space.", "Our own script averages the atoms' charges, and gives any maximum of the density on a bond between two like atoms of a non-metal or metalloid to those atoms.", "The remaining notes are on the crystal's structure and ground state.", "In our tests on five chlorides and bromides, the gap in r²SCAN with a U was up to 1.5 eV too narrow. We have tested no fluoride, whose gap may be several eV too narrow.", "r²SCAN+U can choose the wrong magnetic order, or give one to a crystal that really has none."], "values": {"mean_charges_e": {"V": 2.01, "O": -0.97, "F": -0.76}, "mean_basin_volumes_Å3": {"V": 8.3, "O": 14.6, "F": 12.7}}, "structure": {"cell": {"a": 12.613, "b": 4.823, "c": 5.559, "beta": 104.22}, "sites": [["V", "8f", 0.136, 0.2429, 0.281], ["O", "4e", 0, 0.1367, 0.25], ["F", "8f", 0.1136, 0.4162, 0.9532], ["F", "8f", 0.2022, 0.0826, 0.631]], "relaxed_in": "r²SCAN+U (U = 1 eV on V)", "starting_structure": "a calculated one from the Alexandria database"}, "ground_state": {"method": "r²SCAN+U", "program": "our DFT code", "energy_above_hull_meV_per_atom": 68, "magnetic_order": "antiferromagnetic"}, "run_times": {"this_property": ["Our DFT code, r²SCAN+U single point with Bader charges (28 atoms, 144 k-points, spin-polarised): 69 s on 16 vCPUs (AMD EPYC)."]}}